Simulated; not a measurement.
{"formula": "MgFe6Ga6", "space_group": "Immm", "property": "relaxed structure and formation energy", "method": {"name": "r²SCAN", "program": "dft", "known_error": "On magnetic metals in our tests, it missed measured formation enthalpies by 0.08 eV per atom and volumes by 2% on average. Its competing phases and elements may have used any of our builds. Put on one zero, their energies agreed within 0.13 meV per atom in nine of ten, but about one magnetic run in fifty ended in another state."}, "notes": ["A learned potential took the relaxation's first steps, and DFT finished it. No distortion of lower symmetry was looked for, except any that an order of spins or orbitals brings, so the crystal may be unstable against one.", "The hull is built from a list of measured and predicted phases of these elements, in the same method. Most of those were relaxed by a learned potential and then loosely by DFT, which in a few left the potential's cell as it was.", "In our tests the cohesive energies of 22 transition metals missed by 0.4 eV per atom on average, and a compound carries its elements' errors in proportion.", "The states at the Fermi level are averaged over about 0.1 eV.", "A label such as Fe1 counts that element's sites, in the structure's order.", "The formation energy is relative to hcp Mg, ferromagnetic bcc Fe and α-Ga.", "Our list of phases has no other structure of this formula, so none was compared.", "r²SCAN puts the magnetic metals Cr, Fe and Co too low in energy beside many of their compounds, so one that has been made can seem unstable, most of all where that element is among its competing phases. In our tests, the formation energies of CoSb, Co₂P, Zr₂Co, HfCo₂, FeGe, FeSi and Cr₃Si lay about 0.1 to 0.2 eV per atom above measured ones, but those of Pt's alloys with Cr or Fe (CrPt₃, FePt, FePt₃ and Fe₃Pt) lay about as far below.", "r²SCAN can give a metal moments that are too large, or that the real one lacks, and can choose the wrong order."], "values": {"formation_energy_eV_per_atom": -0.144, "energy_above_hull_meV_per_atom": 0, "cohesive_energy_eV_per_atom": 3.74, "band_gap_eV": 0.0, "states_at_fermi_level_per_eV_per_atom": 0.39, "unenhanced_sommerfeld_coefficient_mJ_per_K2_per_mol_of_atoms": 0.91, "density_g_per_cm3": 7.1, "volume_Å3_per_atom": 14.0, "magnetic_order": "antiferromagnetic", "kind_of_order_is_decided_in_this_method": true, "net_moment_μB_per_formula_unit": 0.0, "dimensions_of_bonding": 3, "is_polar": false, "nearest_neighbours_Å": {"Fe–Fe": 2.49, "Fe–Ga": 2.54, "Mg–Ga": 2.66}, "neighbours": {"Mg": "8 Ga (2 at 2.66, 4 at 2.92 and 2 at 2.93 Å)", "Fe1": "4 Fe at 2.49 Å and 6 Ga (2 at 2.55, 2 at 2.56 and 2 at 2.58 Å)", "Fe2": "4 Fe (2 at 2.49 and 2 at 2.50 Å) and 6 Ga (2 at 2.54, 2 at 2.55 and 2 at 2.58 Å)", "Ga1": "6 Fe (4 at 2.55 and 2 at 2.56 Å), 1 Mg at 2.66 Å and 7 Ga (1 at 3.14, 2 at 3.20 and 4 at 3.25 Å)", "Ga2": "6 Fe (2 at 2.55 and 4 at 2.58 Å), 7 Ga (1 at 2.75, 2 at 2.87 and 4 at 3.25 Å) and 1 Mg at 2.93 Å", "Ga3": "6 Fe (4 at 2.54 and 2 at 2.58 Å), 5 Ga (2 at 2.87, 1 at 3.04 and 2 at 3.20 Å) and 2 Mg at 2.92 Å"}, "shortest_distances_of_other_pairs_Å": {"Mg–Fe": 3.25}, "lowest_mixture_of_other_formulas": [{"formula": "Fe3Ga", "space_group": "Pm-3m", "share_of_atoms": 0.41, "formation_energy_eV_per_atom": -0.126, "structure_is_from": "the Materials Project"}, {"formula": "Fe3Ga4", "space_group": "C2/m", "share_of_atoms": 0.359, "formation_energy_eV_per_atom": -0.113, "structure_is_from": "the Materials Project"}, {"formula": "MgGa2", "space_group": "P6_3/mmc", "share_of_atoms": 0.231, "formation_energy_eV_per_atom": -0.149, "structure_is_from": "the Materials Project"}], "energy_above_that_mixture_meV_per_atom": -17}, "structure": {"cell": {"a": 4.992, "b": 8.463, "c": 8.614}, "sites": [["Mg", "2a", 0, 0, 0], ["Fe", "4h", 0, 0.254, 0.5], ["Fe", "8k", 0.25, 0.25, 0.25], ["Ga", "4g", 0, 0.3148, 0], ["Ga", "4i", 0, 0, 0.3401], ["Ga", "4j", 0.5, 0, 0.1763]], "relaxed_in": "r²SCAN", "before_relaxation": {"source": "a calculated one, made by putting other elements into a structure from the Materials Project or the Crystallography Open Database and relaxing it with the learned potential PET-OMat", "space_group": "Immm", "cell": {"a": 5.001, "b": 8.434, "c": 8.64}, "sites": [["Mg", "2a", 0, 0, 0], ["Fe", "4h", 0, 0.2541, 0.5], ["Fe", "8k", 0.25, 0.25, 0.25], ["Ga", "4g", 0, 0.3162, 0], ["Ga", "4i", 0, 0, 0.3402], ["Ga", "4j", 0.5, 0, 0.1746]]}}, "notes_on_the_results": {"notes": ["The relaxed crystal is itself among the listed phases, one from OQMD."]}, "run_times": {"relaxation_and_ground_state": ["The learned potential PET-OMat, first guess at the structure, which DFT may not use (13 atoms): 8 s on 4 vCPUs (AMD EPYC).", "r²SCAN single point, 2 runs (13 atoms): 15 s (48 k-points, spin-polarised) and 16 s (256 k-points, light settings) on 4 vCPUs (AMD EPYC).", "r²SCAN single point, 20 runs (spin-polarised): from 10 s (13 atoms, 256 k-points, light settings) to 37 s (26 atoms, 250 k-points) on 16 vCPUs (AMD EPYC), summing to 6.4 min.", "r²SCAN relaxation, 4 runs (spin-polarised): from 33 s (13 atoms, 256 k-points, 6 steps) to 60 s (26 atoms, 250 k-points, 5 steps) on 16 vCPUs (AMD EPYC), summing to 2.9 min.", "r²SCAN single point (13 atoms, 256 k-points, spin-polarised, light settings): 70 s on 32 vCPUs (AMD EPYC).", "r²SCAN single point with band energies (26 atoms, 250 k-points, bands at 116 k-points, spin-polarised): 81 s on 16 vCPUs (AMD EPYC).", "Together these used 3.5 vCPU-hours."]}}